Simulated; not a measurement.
{"formula": "BaMn2Ti2O7", "space_group": "Imm2", "property": "refractive index and optical absorption", "method": {"name": "r²SCAN+U by independent particles, moved to HSE06's gap, without excitons, local fields, phonons or spin–orbit coupling", "program": "dft", "known_error": "We have no test on magnets, and in our tests on 54 other crystals with direct gaps over 1.2 eV, it missed the refractive index measured below the gap by 3% on average."}, "notes": ["In a magnet one shift for all transitions is crude, and those within an ion's own shell, which colour many such crystals, are missing.", "The onsets share the error of HSE06's gap. In our tests on 44 magnetic insulators of 3d metals, HSE06 missed the measured gap, mostly an edge of absorption, by 0.7 eV on average, and was usually too wide.", "Coordinates of k are in the reciprocal axes of the conventional cell.", "The remaining notes are on the crystal's structure and ground state.", "In our tests on oxides of divalent Mn or Ni, the gap in r²SCAN with a U was mostly too narrow, by up to 1.8 eV.", "r²SCAN+U can choose the wrong magnetic order, or give one to a crystal that really has none."], "structure": {"cell": {"a": 3.892, "b": 15.93, "c": 5.184}, "sites": [["Ba", "2a", 0, 0, 0], ["Mn", "4d", 0, 0.2626, 0.4666], ["Ti", "4d", 0, 0.3882, 0.9871], ["O", "2b", 0, 0.5, 0.8574], ["O", "4d", 0, 0.1176, 0.4253], ["O", "4d", 0, 0.2725, 0.8643], ["O", "4d", 0, 0.3883, 0.3318]], "relaxed_in": "r²SCAN+U (U = 1.7 eV on Mn and 1.4 eV on Ti)", "starting_structure": "a calculated one from the Alexandria database"}, "values": {"refractive_index_at_long_wavelengths": 2.06, "electronic_permittivity": 4.24, "refractive_index_at_589_nm": 2.13, "refractive_index_at_589_nm_by_polarisation": {"along a": 2.16, "along b": 2.1, "along c": 2.11}, "birefringence_at_long_wavelengths": 0.054, "birefringence_at_589_nm": 0.068, "abbe_number": 21, "onset_of_direct_absorption_at_1_per_μm_eV": 3.49, "onset_above_band_gap_eV": 0.48, "onset_of_direct_absorption_at_10_per_μm_eV": 3.98, "direct_absorption_at_589_nm_per_μm": 0, "efficiency_of_an_ideal_solar_cell_0.5_μm_thick_by_direct_absorption_percent": 1.1}, "ground_state": {"method": "r²SCAN+U", "program": "dft", "energy_above_hull_meV_per_atom": 47, "magnetic_order": "antiferromagnetic"}, "notes_on_the_results": {"notes": ["Every transition is moved up by 0.93 eV, which makes the least direct gap 3.48 eV, as in HSE06. The band gap in HSE06 is 3.00 eV, and without phonons nothing is absorbed between the two.", "The transition across r²SCAN+U's least direct gap, at a point near k = (0.11, 1, 0.02), is weak: its Kane energy 2|p|²/m is 0.07 eV, as a mean over polarisations (0.21 along a, 0.00 along b and 0.00 along c). The first transition at that point whose mean Kane energy is 1 eV or more lies 2.00 eV higher.", "Some polarisation reaches 1 per μm at 3.48 eV, and at 3.84 eV all of them do, a spread of 0.36 eV. By axis, it is first reached at 3.48 eV along a, 3.53 eV along b and 3.84 eV along c.", "Up to 10 eV, the mean ε₂, smoothed by 0.1 eV, has peaks of 1.3 at 4.1 eV, 4.3 at 6.2 eV, 5.4 at 7.6 eV and 5.4 at 8.5 eV.", "Sunlight (AM1.5G) offers 1.8 mA/cm² above the band gap of 3.00 eV, of which a film 500 nm thick on a mirror, with no reflection at its front, absorbs 0.4 by direct transitions. With only the radiative loss of a perfect absorber with that gap, a film's efficiency would be 1.1%. With so indirect a gap a real film also absorbs with a phonon's help, as silicon does, and could be far more efficient."]}, "run_times": {"this_property": ["HSE06 single point with band energies (12 atoms, 48 k-points, bands at 5 k-points, spin-polarised): 60 s on 16 vCPUs (AMD EPYC).", "r²SCAN+U single point with independent-particle optics, 2 runs (12 atoms, 240 k-points, spin-polarised): 46 s (1 k-point for the optics, 45 empty bands) and 14 min (61 empty bands, k·p interpolation between the k-points) on 16 vCPUs (AMD EPYC).", "Together these used 4.2 vCPU-hours."]}}